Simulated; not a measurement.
{"formula": "Na2CdGe2Se6", "space_group": "Cc", "property": "a U for most anions' p and metals' d shells, and the gap", "method": {"name": "ACBN0, starting from the crystal as relaxed in r²SCAN+rVV10", "program": "Octopus 16.4; Quantum ESPRESSO 7.5", "run_in": "PBEsol+U by ACBN0", "as_run": ["Octopus calculated a U, less its J, for each shell below, from its own orbitals and occupations by ACBN0, self-consistently in PBEsol, without spin or spin–orbit coupling and with no atom moved."], "by_quantity": ["band gap: PBEsol with ACBN0's U's"], "in_general": "ACBN0 gives most anions' p shells and most metals' filled or filling d shells a U, from their Hartree–Fock energy, self-consistently in PBEsol without spin–orbit coupling. Its orbitals aren't orthogonalised, which can change gaps by 1 eV. A magnet starts from its ground state's order, and its orbitals' states aren't searched. On 67 crystals, four magnetic, our tests missed measured gaps by 0.5 eV on average, and by up to 2.4. Octopus calculates the U's and the bands, and Quantum ESPRESSO checks the gap with the same U's. Our own scripts read the gaps from them."}, "notes": ["Octopus calculated a U, less its J, for each shell below, from its own orbitals and occupations by ACBN0, self-consistently in PBEsol, without spin or spin–orbit coupling and with no atom moved.", "The band edges were sought on the k-mesh, and at the ground state's own edges and nearest valleys."], "values": {"band_gap_by_ACBN0_in_eV": 2.19, "mean_U_of_the_most_electronegative_anion's_p_shell_by_ACBN0_in_eV": 4.2}, "structure": {"cell": {"a": 7.542, "b": 13.22, "c": 12.11, "beta": 98.49}, "sites": [["Na", "4a", 0, 0.0042, 0], ["Na", "4a", 0.1095, 0.3009, 0.633], ["Cd", "4a", 0.1692, 0.2515, 0.2906], ["Ge", "4a", 0.0483, 0.3599, 0.0106], ["Ge", "4a", 0.3589, 0.0228, 0.7623], ["Se", "4a", 0.0892, 0.0581, 0.2732], ["Se", "4a", 0.1279, 0.4333, 0.8438], ["Se", "4a", 0.3158, 0.3449, 0.1322], ["Se", "4a", 0.3433, 0.1884, 0.8182], ["Se", "4a", 0.3755, 0.2865, 0.4835], ["Se", "4a", 0.3898, 0.0034, 0.0697]], "relaxed_in": "r²SCAN+rVV10", "starting_structure": "a measured one from the Crystallography Open Database"}, "notes_on_the_results": {"notes": ["Hubbard U: Cd 4d 6.70 to 7.14, Ge1 3d 20.73, Ge2 3d 20.73, Se1 4p 4.14, Se2 4p 4.22, Se3 4p 4.31, Se4 4p 4.15, Se5 4p 4.34 and Se6 4p 4.19 eV. No other shell gets one. A state counts towards a U by its share on that shell, so the U is smaller, often by half, where the shell's band mixes with another.", "Band gap: those U's give 2.19 eV (Quantum ESPRESSO, which checks it, gives 2.21 eV). It is direct. In plain PBEsol, on the same structure, the gap is 1.44 eV."]}, "run_times": {"this_calculation": ["Octopus, PBEsol ACBN0 self-consistent DFT+U ground state with a second run without U (22 atoms, 2×2×2 k-mesh, 44×46×72 real-space grid): 82 min on 32 vCPUs (Intel Xeon)."]}}